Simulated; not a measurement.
{"material": "amorphous SiO₂/largely crystalline HfO₂ with an oxide layer of 50% Ga and 50% Yb", "family": "dipole layers between amorphous silica and largely crystalline hafnia", "design": {"dopant": "Ga", "codopant": "Yb", "share": 50}, "added_cations_1e14_per_cm2": {"Ga": 3.63, "Yb": 3.63}, "method": "Learned potentials made this structure. NEP89 quenched the two films, and PET-MAD relaxed them, and then, with every mass set to 25 u, melted the middle of the stack at 5000 K, held it at 3200 K for 4.5 ps, cooled it to 1400 K in 9 ps and then to 100 K, and relaxed it. r²SCAN in VASP at 420 eV (PAW, Γ point, dipole correction) then relaxed it for up to 12 steps, towards 0.12 eV/Å. Atoms tagged 0 stayed where the potentials put them, and those tagged 2 moved as one body. A threshold shift is the vacuum step of a blank, which is the same stack with a layer of HfO₂, less this stack's. The learned potential is poor for open 4f shells, so it melted Lu in place of Yb, and only the DFT relaxation tells the two apart. There Yb is trivalent, with its 4f electrons held in the core, so their levels are left out of the gap. Our DFT code has no PAW file of Eu, Gd or Yb with 4f in the core, so VASP calculated these cells. The undoped ones are our DFT code's.", "check_against_measurements": "This method missed its check: for six elements, differences between mean shifts were 0.32 V off, where 0.25 was allowed and predicting no change gives 0.44. That supports a large change's direction, and not its size. The other quantities are unchecked. No measured shift was compared for Ga. No measured shift was compared for Yb.", "limits": "There is no silicon channel, gate metal or fixed charge, and the layer was put at the interface by hand. The potentials have no explicit long-range electrostatics. PET-MAD's energies favour large dipoles more than r²SCAN's do, so it probably exaggerates differences between layers. The slab's free faces can set its gap. The melt's height is fixed by an assumed volume for each oxide, which the added thickness mostly repeats.", "note": "This is one small glass. Its step scatters from glass to glass by 0.6 to 1.2 V, depending on the layer, so only the mean of many is a prediction. A state's shares are of its weight inside VASP's PAW spheres, and another division would give other shares.", "zero_of_the_shifts": "The blank only adds HfO₂ to HfO₂, which should shift nothing, yet its vacuum step lies 0.26 ± 0.05 V from that of the stack with no layer, for an unknown cause. So the zero of these shifts is unsure by about that much, and those from the blank were mostly more negative than the measured ones.", "threshold_shift_of_all_cells_V": {"mean": 0.029, "standard_error": 0.077, "cells": 128, "mean_from_the_stack_with_no_layer": 0.294}, "r2SCAN": {"vacuum_step_hafnia_less_silica_eV": -2.899, "slab_gap_eV": 2.612, "highest_filled_state_shares": {"O": 0.94, "Si": 0.0, "Hf": 0.01, "Ga": 0.01, "Yb": 0.03}, "lowest_empty_state_shares": {"O": 0.22, "Si": 0.0, "Hf": 0.78, "Ga": 0.0, "Yb": 0.0}, "threshold_shift_V": 1.31, "largest_force_left_eV_per_angstrom": 0.105, "dopants": {"Ga": {"effective_coordination_number": 4.53, "oxygen_bond_angstrom": 1.932, "share_of_its_oxygens_on_Si": 0.37, "share_of_its_oxygens_on_Hf": 0.68}, "Yb": {"effective_coordination_number": 5.2, "oxygen_bond_angstrom": 2.191, "share_of_its_oxygens_on_Si": 0.58, "share_of_its_oxygens_on_Hf": 0.58}}, "Si_O_Si_bridges": 39, "oxygens_on_one_Si": 18, "O_O_bonds": 0}, "structure_from_the_learned_potentials": {"cell_angstrom": [10.5, 10.5, 29.0], "elements": "O Si O O Si O O O O O O O Si Si O O Si Si O O Si O O O O O O Si Si O Si Si O Si Si Si O Si O O O Si Si O O O O O Si Si O O Si Si O O O O O O Si O O O O Si O O O O Si O O O O Hf O O Hf O O O O O O O Hf O O O O O O Hf O O O O Hf O O O Hf Hf O O Hf Hf O O O O O O O O Hf O Hf O Hf Hf O Hf O Hf O Hf O Hf Hf O Hf O O Hf O Hf Hf O O Hf O Hf Ga O Yb O O Ga O O Ga O Yb O O O O Yb Ga O Yb O", "tags": "11101010001001110000010010011111101100010101111100010010000101001011001012222211221111222121212211221211112221111112122212222121211121212221121111111111111111111111", "positions_angstrom": [[2.982, 5.82, 9.969], [1.629, 10.339, 12.934], [7.242, 1.671, 12.053], [10.174, 3.996, 5.335], [4.927, 0.636, 14.342], [6.128, 1.006, 5.813], [5.496, 1.432, 10.195], [4.032, 7.667, 8.437], [0.287, 7.834, 7.651], [8.171, 8.088, 8.001], [4.882, 0.66, 12.732], [9.475, 1.37, 5.727], [5.433, 10.312, 6.708], [3.28, 4.264, 9.748], [10.141, 8.802, 9.908], [9.105, 0.12, 12.235], [9.619, 8.668, 8.401], [2.504, 10.096, 6.969], [2.319, 4.42, 5.714], [2.261, 8.677, 6.167], [0.765, 8.012, 6.107], [7.027, 7.177, 10.064], [1.303, 0.606, 6.596], [10.314, 9.224, 5.496], [6.819, 7.635, 12.641], [5.412, 8.695, 6.39], [7.575, 3.194, 5.637], [0.034, 4.997, 13.809], [5.977, 0.73, 11.564], [4.492, 3.963, 10.83], [6.293, 8.059, 11.204], [8.647, 1.332, 11.25], [10.164, 4.419, 9.948], [4.936, 7.294, 7.132], [4.784, 4.373, 12.455], [0.471, 3.525, 10.984], [6.409, 2.52, 7.94], [6.594, 1.3, 9.001], [6.242, 6.45, 7.58], [1.972, 3.394, 10.333], [8.523, 5.543, 8.559], [9.473, 0.071, 13.82], [10.264, 0.127, 6.38], [8.074, 1.163, 9.711], [0.395, 4.349, 12.382], [1.558, 0.0, 11.366], [3.931, 5.7, 12.762], [4.718, 7.698, 11.007], [9.132, 2.937, 6.044], [0.816, 5.0, 5.968], [6.099, 10.469, 8.19], [2.303, 7.994, 10.771], [6.217, 2.586, 6.314], [9.75, 4.507, 8.433], [0.167, 3.811, 14.97], [9.269, 3.171, 7.648], [0.504, 5.069, 7.566], [4.152, 6.164, 6.256], [0.719, 6.55, 5.403], [6.431, 9.702, 11.164], [3.755, 4.588, 6.487], [5.183, 9.595, 14.798], [2.544, 9.824, 8.561], [3.454, 4.271, 8.05], [1.235, 6.05, 14.123], [7.463, 6.754, 8.572], [6.368, 4.66, 12.811], [3.572, 1.071, 15.204], [3.888, 0.28, 6.567], [4.923, 3.544, 5.988], [3.538, 7.323, 9.949], [9.679, 10.195, 7.843], [1.188, 0.37, 16.286], [2.713, 2.39, 21.645], [10.487, 2.382, 21.839], [4.117, 7.631, 22.135], [2.745, 0.633, 23.596], [7.997, 0.633, 23.596], [1.064, 3.001, 20.059], [6.486, 9.115, 19.169], [10.481, 5.878, 21.844], [7.991, 4.132, 23.61], [1.532, 1.711, 18.77], [4.507, 0.725, 19.906], [9.589, 3.717, 20.014], [4.86, 2.57, 17.474], [9.364, 4.128, 22.135], [2.741, 4.13, 23.605], [0.306, 0.627, 23.654], [7.026, 3.558, 19.339], [2.704, 5.876, 21.648], [8.784, 5.656, 18.038], [7.954, 5.876, 21.649], [7.484, 5.566, 19.509], [7.964, 2.392, 21.649], [10.488, 9.376, 21.836], [2.671, 9.574, 18.091], [5.987, 6.148, 18.499], [1.455, 2.381, 23.227], [7.994, 7.629, 23.6], [3.337, 5.787, 17.504], [5.552, 7.636, 23.665], [9.34, 4.556, 16.382], [0.977, 10.459, 18.148], [2.753, 9.344, 13.592], [4.092, 4.111, 20.005], [4.117, 4.132, 22.134], [6.706, 2.384, 23.232], [5.234, 9.381, 21.843], [3.279, 7.164, 15.355], [7.713, 0.894, 18.188], [0.469, 6.016, 16.758], [1.452, 4.652, 19.276], [8.884, 7.525, 19.894], [6.025, 1.625, 15.026], [0.302, 7.63, 23.66], [4.447, 3.123, 15.525], [5.557, 0.632, 23.657], [9.369, 7.627, 22.132], [5.55, 4.132, 23.663], [8.295, 9.614, 19.402], [4.123, 0.634, 22.131], [2.742, 7.629, 23.602], [6.701, 5.881, 23.235], [5.238, 2.385, 21.842], [5.19, 2.584, 19.317], [5.23, 5.884, 21.848], [5.089, 6.577, 16.724], [2.711, 9.38, 21.646], [2.946, 5.933, 19.444], [10.318, 7.099, 18.388], [9.436, 2.805, 17.359], [1.454, 9.377, 23.227], [2.506, 3.714, 15.771], [7.963, 9.38, 21.647], [4.528, 9.284, 19.096], [0.3, 4.128, 23.661], [9.374, 0.628, 22.129], [6.704, 9.381, 23.229], [1.429, 7.284, 19.344], [9.531, 0.733, 19.97], [1.45, 5.876, 23.231], [4.073, 7.6, 20.028], [1.288, 2.059, 15.153], [6.945, 5.112, 14.464], [6.828, 6.745, 15.546], [7.948, 1.6, 16.018], [8.281, 10.017, 14.784], [9.077, 5.539, 14.304], [2.148, 5.671, 15.905], [9.74, 1.469, 14.656], [4.792, 8.543, 17.206], [8.586, 2.349, 19.08], [0.32, 9.675, 13.746], [2.699, 7.23, 13.012], [9.99, 2.239, 11.187], [9.884, 9.081, 18.051], [4.303, 3.221, 13.507], [7.659, 3.787, 15.651], [6.922, 8.475, 14.437], [1.392, 9.407, 9.952], [1.679, 1.404, 13.421], [3.213, 9.32, 15.831], [5.209, 4.913, 15.555]]}, "structure_after_r2SCAN": {"cell_angstrom": [10.5, 10.5, 29.0], "elements": "O Si O O Si O O O O O O O Si Si O O Si Si O O Si O O O O O O Si Si O Si Si O Si Si Si O Si O O O Si Si O O O O O Si Si O O Si Si O O O O O O Si O O O O Si O O O O Si O O O O Hf O O Hf O O O O O O O Hf O O O O O O Hf O O O O Hf O O O Hf Hf O O Hf Hf O O O O O O O O Hf O Hf O Hf Hf O Hf O Hf O Hf O Hf Hf O Hf O O Hf O Hf Hf O O Hf O Hf Ga O Yb O O Ga O O Ga O Yb O O O O Yb Ga O Yb O", "tags": "11101010001001110000010010011111101100010101111100010010000101001011001012222211221111222121212211221211112221111112122212222121211121212221121111111111111111111111", "positions_angstrom": [[3.038, 5.781, 10.014], [1.812, 10.334, 12.843], [7.328, 1.59, 12.041], [10.174, 3.996, 5.335], [5.071, 0.576, 14.287], [6.128, 1.006, 5.813], [5.521, 1.401, 10.21], [4.032, 7.667, 8.437], [0.287, 7.834, 7.651], [8.171, 8.088, 8.001], [4.949, 0.586, 12.691], [9.475, 1.37, 5.727], [5.433, 10.312, 6.708], [3.332, 4.228, 9.714], [10.127, 8.788, 9.917], [9.186, 0.033, 12.157], [9.619, 8.668, 8.401], [2.504, 10.096, 6.969], [2.319, 4.42, 5.714], [2.261, 8.677, 6.167], [0.765, 8.012, 6.107], [6.98, 7.139, 10.055], [1.303, 0.606, 6.596], [10.314, 9.224, 5.496], [6.796, 7.546, 12.633], [5.412, 8.695, 6.39], [7.575, 3.194, 5.637], [0.206, 4.966, 13.669], [6.049, 0.671, 11.54], [4.595, 3.916, 10.725], [6.279, 8.014, 11.204], [8.715, 1.264, 11.191], [10.187, 4.36, 9.936], [4.936, 7.294, 7.132], [4.942, 4.3, 12.326], [0.547, 3.433, 10.898], [6.409, 2.52, 7.94], [6.594, 1.3, 9.001], [6.242, 6.45, 7.58], [2.042, 3.323, 10.25], [8.523, 5.543, 8.559], [9.643, 0.058, 13.712], [10.264, 0.127, 6.38], [8.088, 1.14, 9.677], [0.551, 4.253, 12.292], [1.665, 0.011, 11.29], [4.073, 5.591, 12.716], [4.677, 7.708, 11.04], [9.132, 2.937, 6.044], [0.816, 5.0, 5.968], [6.099, 10.469, 8.19], [2.279, 7.949, 10.729], [6.217, 2.586, 6.314], [9.75, 4.507, 8.433], [0.35, 3.803, 14.852], [9.269, 3.171, 7.648], [0.504, 5.069, 7.566], [4.152, 6.164, 6.256], [0.719, 6.55, 5.403], [6.495, 9.642, 11.151], [3.755, 4.588, 6.487], [5.367, 9.545, 14.736], [2.544, 9.824, 8.561], [3.454, 4.271, 8.05], [1.412, 6.02, 13.96], [7.463, 6.754, 8.572], [6.536, 4.6, 12.628], [3.738, 1.008, 15.166], [3.888, 0.28, 6.567], [4.923, 3.544, 5.988], [3.533, 7.302, 9.924], [9.679, 10.195, 7.843], [1.315, 0.293, 16.122], [2.874, 2.303, 21.398], [10.649, 2.295, 21.593], [4.279, 7.544, 21.888], [2.907, 0.546, 23.349], [8.158, 0.547, 23.35], [1.219, 2.888, 19.819], [6.664, 9.049, 18.946], [10.642, 5.791, 21.597], [8.152, 4.046, 23.364], [1.703, 1.624, 18.53], [4.674, 0.641, 19.698], [9.763, 3.656, 19.804], [5.038, 2.568, 17.31], [9.526, 4.042, 21.888], [2.903, 4.043, 23.359], [0.468, 0.54, 23.408], [7.193, 3.522, 19.141], [2.866, 5.789, 21.401], [8.942, 5.611, 17.843], [8.116, 5.789, 21.403], [7.638, 5.519, 19.287], [8.125, 2.305, 21.403], [10.649, 9.29, 21.589], [2.824, 9.499, 17.937], [6.136, 6.077, 18.299], [1.616, 2.294, 22.981], [8.155, 7.542, 23.354], [3.504, 5.699, 17.304], [5.714, 7.549, 23.418], [9.482, 4.531, 16.189], [1.123, 10.369, 17.961], [2.915, 9.317, 13.498], [4.289, 4.034, 19.796], [4.279, 4.046, 21.888], [6.867, 2.297, 22.985], [5.395, 9.294, 21.596], [3.469, 7.124, 15.2], [7.863, 0.846, 18.013], [0.632, 5.984, 16.571], [1.664, 4.523, 19.077], [9.052, 7.458, 19.696], [6.179, 1.578, 14.927], [0.464, 7.543, 23.413], [4.609, 3.092, 15.356], [5.718, 0.546, 23.411], [9.53, 7.54, 21.885], [5.712, 4.046, 23.417], [8.46, 9.54, 19.175], [4.284, 0.548, 21.884], [2.903, 7.542, 23.356], [6.862, 5.795, 22.988], [5.4, 2.298, 21.595], [5.382, 2.506, 19.125], [5.392, 5.797, 21.602], [5.245, 6.514, 16.53], [2.873, 9.293, 21.4], [3.108, 5.847, 19.218], [10.467, 7.037, 18.169], [9.598, 2.771, 17.163], [1.615, 9.29, 22.98], [2.68, 3.652, 15.614], [8.125, 9.293, 21.401], [4.694, 9.195, 18.897], [0.461, 4.041, 23.414], [9.536, 0.542, 21.883], [6.865, 9.294, 22.982], [1.576, 7.164, 19.129], [9.732, 0.638, 19.748], [1.611, 5.79, 22.985], [4.237, 7.507, 19.81], [1.434, 2.03, 15.048], [7.116, 5.094, 14.272], [7.022, 6.699, 15.444], [8.107, 1.581, 15.837], [8.481, 10.029, 14.734], [9.24, 5.513, 14.15], [2.32, 5.616, 15.702], [9.912, 1.489, 14.487], [4.946, 8.461, 17.051], [8.742, 2.313, 18.863], [0.496, 9.686, 13.655], [2.919, 7.2, 12.856], [10.067, 2.153, 11.129], [10.029, 9.006, 17.836], [4.507, 3.123, 13.374], [7.827, 3.745, 15.46], [7.124, 8.461, 14.369], [1.386, 9.384, 9.916], [1.904, 1.396, 13.348], [3.372, 9.262, 15.695], [5.386, 4.868, 15.374]]}, "run_times": ["melt and quench of 2 cells with the learned potential PET-MAD, 64 runs (164 atoms): 2,583 to 5,877 s each on 4 vCPUs (AMD EPYC, Intel Xeon).", "r²SCAN relaxation in VASP, 128 runs (164 atoms): 961 to 6,635 s each on 16 vCPUs (AMD EPYC, Intel Xeon).", "HSE06 single point in VASP, 4 runs (164 atoms): 1,147 to 1,885 s each on 16 vCPUs (AMD EPYC, Intel Xeon)."]}